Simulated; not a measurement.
{"formula": "RbW3Cl9", "space_group": "P-3", "property": "electronic permittivity and Born charges", "method": {"name": "HSE06 perturbation theory, with the ions held, on the structure from r²SCAN+U (U = 3 eV on W), in its magnetic order and averaged over that order's domains", "program": "dft", "known_error": "In our tests of HSE06 on 15 magnetic insulators, beside four in which it gave no value or didn't finish, the electronic permittivity was typically 6% from the measured one, and no crystal's mean error was much over 10%, except in two compounds of Eu, whose values were 20 and 51% too high, but no tested crystal had a moment on a 4d or 5d metal."}, "notes": ["The indices and the reflectance, at normal incidence, hold well below the gap and above the vibrations, and the polarisability is by Clausius and Mossotti's relation. A single permittivity is a mean over directions, and the single index and the reflectance follow from the mean electronic permittivity. The principal indices are listed lowest first, and the birefringence is their spread.", "Tensors have x along a and y in the plane of a and b, and a Born tensor is that of the atom at its site's listed position, with a row for each direction of the field. An element's sites are numbered in the structure's order.", "The structure's stability wasn't tested in HSE06.", "The values leave out spin–orbit coupling.", "The remaining notes are on the crystal's structure and ground state.", "The gap in r²SCAN+U may be too narrow, but a U on Mo or W can also open a gap in a crystal that is really a metal.", "The magnetic orders were compared without spin–orbit coupling, which is strong on W, and can change which is lowest.", "r²SCAN+U can choose the wrong magnetic order, or give one to a crystal that really has none."], "caution": "The crystal's structure or ground state is in some doubt; see the notes after the results.", "values": {"electronic_permittivity": 3.79, "refractive_index": 1.95, "principal_refractive_indices": [1.946, 1.946, 1.952], "birefringence": 0.006, "reflectance_below_the_gap": 0.103, "electronic_polarisability_Å3_per_formula_unit": 39.2, "electronic_permittivity_tensor": [[3.79, 0, 0], [0, 3.79, 0], [0, 0, 3.81]], "born_charges_e": [{"site": "Rb", "mean": 1.57, "tensor": [[1.52, 0.02, 0], [-0.02, 1.52, 0], [0, 0, 1.66]]}, {"site": "W", "mean": 1.69, "tensor": [[1.36, -0.43, -0.29], [-0.41, 2.03, 0.54], [-0.27, 0.53, 1.68]]}, {"site": "Cl1", "mean": -0.55, "tensor": [[-0.48, -0.04, -0.17], [-0.06, -0.46, 0.39], [-0.18, 0.48, -0.7]]}, {"site": "Cl2", "mean": -1.12, "tensor": [[-0.66, 0.56, 0.46], [0.55, -1.55, -1.01], [0.42, -0.89, -1.16]]}, {"site": "Cl3", "mean": -0.54, "tensor": [[-0.78, 0.4, -0.06], [0.42, -0.47, -0.2], [-0.09, -0.17, -0.37]]}]}, "structure": {"cell": {"a": 9.483, "c": 8.737}, "sites": [["Rb", "2d", "1/3", "2/3", 0.0667], ["W", "6g", 0.0231, 0.2019, 0.6465], ["Cl", "6g", 0.0251, 0.2204, 0.1788], ["Cl", "6g", 0.0446, 0.42, 0.807], ["Cl", "6g", 0.1695, 0.7534, 0.5005]], "relaxed_in": "r²SCAN+U (U = 3 eV on W)", "starting_structure": "a measured one from the Crystallography Open Database"}, "ground_state": {"method": "r²SCAN+U", "program": "dft", "energy_above_hull_meV_per_atom": 142, "magnetic_order": "ferrimagnetic"}, "notes_on_the_results": {"notes": ["The remaining notes are on the crystal's structure and ground state.", "Its volume ends 8% larger than in the measured structure from which it began, which is beyond the usual error.", "The lowest calculated mixture of competing phases rests on the fitted energy of W, with which that metal's compounds are usually off by 0.1 eV for each of its atoms, and seldom by over 0.3. Alloys and other metal-rich compounds of W are left out in r²SCAN+U, and one of them might lower the mixture.", "Its opposed W moments are equal, as in an antiferromagnet, and it counts as ferrimagnetic only because the cell that was calculated lacks the symmetry that relates their sites in the structure that is given.", "In its magnetic order, a distortion shifts atoms by up to 0.10 Å, which is averaged out in the structure that is given.", "A U works against bonds between atoms of Mo or W, and favours moments in their place: in our tests with r²SCAN, it removed the pairs of MoO₂'s measured structure, and took the real La₂Mo₂O₇ from 9 to 67 meV per atom above the hull. Here such atoms have moments and lie near enough to bond, so those moments, the structure and any gap may be false, and the crystal may seem more stable than it is."]}, "run_times": {"this_property": ["HSE06 single point (26 atoms, 8 k-points, spin-polarised): 10 min on 16 vCPUs (Intel Xeon).", "HSE06 DFPT permittivity and Born charges with their ground state (26 atoms, 8 k-points, further k-points of its own for the field's response, spin-polarised): 16 min on 32 vCPUs (AMD EPYC).", "Together these used 11 vCPU-hours."]}}